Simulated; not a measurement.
{"title": "On LiF(100), one Li atom takes 1 PEt₃", "sort": "ligand addition", "process": "A model of a step in thermal atomic layer etching. Materials and reagents are varied systematically, so this pair needn't be a known or workable etch.", "surface": "LiF(100). The reacting atom is one of the top Li atoms, chosen for its low coordination. It starts with 5 F as neighbours, of which no F is terminal.", "notation": "Each energy is that of its equation's right side less the left, so it's negative where energy is released. What isn't in square brackets is a gas. PEt₃ is triethylphosphine.", "series": [{"series": "On fluorides and fluorinated surfaces, a metal atom takes 1 PEt₃", "what_changes": "the surface", "here": "LiF(100)"}, {"series": "On LiF(100), one Li atom takes 1 of a neutral base", "what_changes": "the ligand", "here": "PEt₃"}, {"series": "On LiF(100), one Li atom takes one PEt₃ after another", "what_changes": "their number", "here": 1}], "method": {"slab": "The slab was cut from the crystal, at r²SCAN+rVV10's lattice, as a stoichiometric and nonpolar one whose ending the learned potential PET-MAD chose. Both its sides were relaxed in r²SCAN+rVV10 before its lowest atoms were held. For this record DFT relaxed all but the 60 held atoms of the slab's 150 (Li₇₅F₇₅), in a periodic cell of 11.58 by 11.58 Å at 118° (1.18 nm²) that is 27.5 Å high.", "dft": "Plane-wave PAW DFT in our DFT code, with a cutoff of 570 eV (around which the plane waves fade out), the Γ point alone, Gaussian smearing of 0.02 eV and a dipole correction. Each gas is one molecule in a box, at the same cutoff. Structures were converged on r²SCAN+rVV10's own forces, to 0.03 eV/Å unless a doubt says otherwise, by our optimiser, in which a learned potential only chooses the next point. Each energy is then a single point with a search for lower electronic states, magnetic ones included. The values in HSE06-D3(BJ), rev-vdW-DF2, RPBE and ωB97M-V are such single points on r²SCAN+rVV10's structures, and not those methods' own minima or saddles. RPBE has no dispersion term, so can put a state that dispersion binds, as it does a large adsorbed molecule, far too high.", "search": "Each changed surface was searched with the potential PET-MAD-S 1.6, learned from r²SCAN without spin, with D3(BJ) added, in 144 to 480 relaxations from random starts, short hot dynamics, ligands placed anew and hops of anions. Only forms in which every ligand is whole and bonded to the reacting atom, and no other metal atom has moved by over 1.6 Å, were counted. Those counts include a deeper search, from new starts and with more moves of anions, for the surface without its Li atom and 1 F. The vacancy was also searched without the limit on moves, which gained 0.1 eV at most. Molecules' shapes and spins were searched with the learned potential OrbMol-v2. DFT relaxed the lowest one or few of each, and its own lowest is given. A lower form may exist.", "crystal": "The bulk crystal is LiF in the space group Fm-3m, relaxed in r²SCAN+rVV10, with a 9×9×9 mesh of k-points."}, "known_errors": ["This sort of step hasn't been checked against measurements on surfaces.", "A search with twice the effort and another seed led DFT to a form of one of the changed surfaces over 0.1 eV lower in 11 of 46 repeated cases (by up to 1.33 eV). Those repeats were made without any deeper search. On halides, slabs with 1.5 to 2.1 times the atoms changed 12 cases' energies by 0.076 eV on average (2.1% of their mean size), and by at most 0.22. VASP, on the same structures and where it found the same total moments, changed 26 cases' energies by 0.035 eV on average (1.3% of their mean size), and by at most 0.18. A finer k-mesh changed 24 cases' energies by 0.007 eV on average (0.2% of their mean size), and by at most 0.08.", "With two or more ligands on the atom, one search alone can miss a far lower form. ", "Molecules and crystals passed our check of the changes between like cases, against measured or tabulated enthalpies, which include the vibrations that these energies lack. r²SCAN+rVV10's mean errors, with their shares of the enthalpies' mean size, were 0.17 eV (5%) for 19 sublimations of halides, 0.10 eV (9%) for 13 gaseous dimers and adducts, 0.31 eV (33%) for 9 gas reactions that each exchange two to four F for Cl (half of it from InF₃ alone) and 0.33 eV (35%) for 4 reactions that form gaseous acetylacetonates. In the first two groups its values mostly lie above the enthalpies. On r²SCAN+rVV10's structures the four shares were 4, 8, 50 and 52% in HSE06-D3(BJ); 11, 10, 39 and 46% in rev-vdW-DF2; 43, 42, 41 and 53% in RPBE; 4, 5, 35 and 24% in ωB97M-V.", "Energies are electronic ones, extrapolated to no smearing, with no zero-point, thermal or entropy terms and no spin–orbit coupling. They hold for this slab and coverage, and the slab's size wasn't varied for this case.", "These are differences between minima. No barrier was calculated, nor any decomposition of the ligands, and each gas is the one written molecule, though some would condense or form larger ones."], "values": [{"quantity": "energy to take up the last ligand", "definition": "[the starting surface] + PEt₃ → [the surface with 1 PEt₃ on its Li atom]", "eV": {"r²SCAN+rVV10": -0.56, "HSE06-D3(BJ)": -0.88, "rev-vdW-DF2": -0.46, "RPBE": 0.23, "ωB97M-V": -0.56}, "agreement": "The 4 methods with dispersion agree on the sign, and span 0.42 eV, or 75% of r²SCAN+rVV10's value. RPBE, without dispersion, has the opposite sign to r²SCAN+rVV10."}, {"quantity": "energy for the atom to leave with its ligands", "definition": "[the surface with 1 PEt₃ on its Li atom] → [the surface without its Li atom and 1 F] + LiF(PEt₃)", "eV": {"r²SCAN+rVV10": 3.94, "HSE06-D3(BJ)": 4.26, "rev-vdW-DF2": 3.51, "RPBE": 2.36, "ωB97M-V": 3.88}, "agreement": "The 4 methods with dispersion agree on the sign, and span 0.75 eV, or 19% of r²SCAN+rVV10's value. RPBE, without dispersion, has the same sign as r²SCAN+rVV10."}, {"quantity": "energy for the atom to leave as its plain halide", "definition": "[the starting surface] → [the surface without its Li atom and 1 F] + LiF", "eV": {"r²SCAN+rVV10": 4.18, "HSE06-D3(BJ)": 4.22, "rev-vdW-DF2": 3.79, "RPBE": 3.25, "ωB97M-V": 4.07}, "agreement": "The 4 methods with dispersion agree on the sign, and span 0.43 eV, or 10% of r²SCAN+rVV10's value. RPBE, without dispersion, has the same sign as r²SCAN+rVV10."}, {"quantity": "energy of the whole removal from this site", "definition": "[the starting surface] + PEt₃ → [the surface without its Li atom and 1 F] + LiF(PEt₃)", "eV": {"r²SCAN+rVV10": 3.39, "HSE06-D3(BJ)": 3.37, "rev-vdW-DF2": 3.05, "RPBE": 2.58, "ωB97M-V": 3.32}, "agreement": "The 4 methods with dispersion agree on the sign, and span 0.34 eV, or 10% of r²SCAN+rVV10's value. RPBE, without dispersion, has the same sign as r²SCAN+rVV10."}, {"quantity": "energy of the whole removal from the bulk crystal", "definition": "[one Li atom's share of the bulk crystal] + PEt₃ → LiF(PEt₃)", "eV": {"r²SCAN+rVV10": 2.22, "HSE06-D3(BJ)": 2.27, "rev-vdW-DF2": 1.99, "RPBE": 1.67, "ωB97M-V": 2.18}, "agreement": "The 4 methods with dispersion agree on the sign, and span 0.28 eV, or 13% of r²SCAN+rVV10's value. RPBE, without dispersion, has the same sign as r²SCAN+rVV10."}], "states": {"about": "All of these are r²SCAN+rVV10's, unless a key names another method. An atom's number is its place in the cell, and a bonded neighbour is any atom within about 1.3 times the sum of the covalent radii. A slab's gap and edges are those of the whole thin slab at its k-points, surface states and underside included, so they aren't the material's own. Where a molecule has no bound empty level, its LUMO is a state of its box. The dipole is the whole cell's, and is positive where its positive end is on top. Numbers differ from state to state. Positions are those of the reacting atom, its ligands and their bonded neighbours, or of the atoms around a vacancy, with the vacuum along +z.", "each": [{"state": "the starting surface", "formula": "Li₇₅F₇₅", "bonded_neighbours_Å": {"Li52": "F110 1.95, F129 1.99, F124 1.99, F122 1.99, F123 1.99"}, "bonds_that_tie_it_to_the_surface_Å": {"Li52": [1.95, 1.99, 1.99, 1.99, 1.99]}, "bader_charges_e": {"Li52": 0.92}, "gap_eV": {"r²SCAN+rVV10": 7.77, "HSE06-D3(BJ)": 8.75}, "band_edges_from_the_vacuum_eV": {"r²SCAN+rVV10": {"highest_filled": -8.18, "lowest_empty": -0.41}, "HSE06-D3(BJ)": {"highest_filled": -9.27, "lowest_empty": -0.53}}, "dipole_e_Å": -0.02, "positions_Å": "Li52 5.80 5.79 13.93; F110 5.79 5.79 11.98; F122 6.81 7.50 13.99; F123 4.77 4.09 13.99; F124 7.50 4.77 13.99; F129 4.09 6.81 13.99"}, {"state": "the surface with 1 PEt₃ on its Li atom", "formula": "Li₇₅PC₆H₁₅F₇₅", "other_starts_relaxed_by_dft_lie_higher_by_eV": [0.01, 0.06, 0.13], "bonded_neighbours_Å": {"Li52": "F123 2.01, F129 2.02, F124 2.02, F122 2.03, F110 2.10, P151 2.71"}, "bonds_that_tie_it_to_the_surface_Å": {"Li52": [2.01, 2.02, 2.02, 2.03, 2.1]}, "ligands'_bonds_to_metal_atoms_Å": ["PEt₃: P151–Li52 2.71"], "rise_from_its_starting_place_Å": 0.16, "bader_charges_e": {"Li52": 0.91, "P151": 1.53, "sum over the ligands": 0.02}, "gap_eV": {"r²SCAN+rVV10": 4.97, "HSE06-D3(BJ)": 5.26}, "band_edges_from_the_vacuum_eV": {"r²SCAN+rVV10": {"highest_filled": -5.3, "lowest_empty": -0.33}, "HSE06-D3(BJ)": {"highest_filled": -5.84, "lowest_empty": -0.57}}, "dipole_e_Å": 0.29, "positions_Å": "Li52 5.79 5.78 14.09; F110 5.79 5.79 11.99; F122 6.83 7.52 13.98; F123 4.75 4.06 13.98; F124 7.52 4.76 13.98; F129 4.07 6.83 13.97; P151 5.89 5.94 16.79; C152 5.78 4.46 17.90; C153 6.23 3.18 17.20; C154 4.69 7.09 17.61; C155 3.23 6.74 17.32; C156 7.47 6.72 17.36; C157 8.69 5.83 17.18; H158 6.35 4.64 18.81; H159 4.73 4.36 18.20; H160 7.25 3.26 16.81; H161 5.58 2.95 16.35; H162 6.20 2.32 17.88; H163 4.88 7.12 18.69; H164 4.91 8.09 17.22; H165 2.55 7.48 17.76; H166 2.96 5.76 17.72; H167 3.05 6.72 16.24; H168 7.36 7.02 18.41; H169 7.58 7.64 16.78; H170 9.61 6.38 17.41; H171 8.77 5.46 16.16; H172 8.65 4.96 17.84"}, {"state": "PEt₃", "formula": "PC₆H₁₅", "other_starts_relaxed_by_dft_lie_higher_by_eV": [0.1], "bader_charges_e": {"P1": 1.51}}, {"state": "the surface without its Li atom and 1 F", "formula": "Li₇₄F₇₄", "other_starts_relaxed_by_dft_lie_higher_by_eV": [0.29, 0.37], "bonded_neighbours_Å": {"F109": "Li59 1.89, Li22 1.92, Li50 1.93, Li53 1.93, Li51 1.97", "F123": "Li46 1.85, Li73 1.90, Li52 1.90, Li51 1.93", "F121": "Li57 1.85, Li74 1.89, Li73 1.93, Li50 1.95", "F122": "Li61 1.85, Li55 1.89, Li52 1.93, Li53 1.96", "Li59": "F92 1.85, F109 1.89, F112 1.97, F111 1.97, F113 2.01", "Li57": "F130 1.83, F121 1.85, F111 1.93, F126 1.95", "Li61": "F129 1.83, F122 1.85, F112 1.93, F127 1.94", "Li60": "F132 1.81, F127 1.90, F126 1.90, F113 1.91"}, "gap_eV": {"r²SCAN+rVV10": 7.39, "HSE06-D3(BJ)": 8.46}, "dipole_e_Å": -0.04, "positions_Å": "Li57 5.30 8.70 13.92; Li59 4.14 6.78 11.80; Li60 2.19 7.95 13.91; Li61 3.00 4.86 13.92; F109 5.76 5.81 11.91; F121 6.83 7.66 14.01; F122 4.63 3.99 14.01; F123 7.63 4.69 14.00"}, {"state": "LiF(PEt₃)", "formula": "LiPC₆H₁₅F", "other_starts_relaxed_by_dft_lie_higher_by_eV": [0.02], "bonded_neighbours_Å": {"Li1": "F2 1.61, P3 2.52"}, "bader_charges_e": {"Li1": 0.9, "F2": -0.91, "P3": 1.45}, "homo_lumo_gap_eV": {"r²SCAN+rVV10": 5.34, "HSE06-D3(BJ)": 5.93}, "positions_Å": "Li1 10.54 11.89 10.04; F2 10.78 12.68 8.67; P3 9.07 9.84 10.06; C4 8.06 10.18 8.56; C5 8.93 10.39 7.32; C6 9.90 8.25 9.68; C7 9.03 7.11 9.15; C8 7.79 9.35 11.30; C9 6.97 10.53 11.80; H10 7.49 11.09 8.77; H11 7.33 9.38 8.42; H12 8.30 10.66 6.47; H13 9.65 11.20 7.49; H14 9.47 9.48 7.06; H15 10.70 8.49 8.96; H16 10.41 7.94 10.59; H17 8.26 6.83 9.86; H18 9.64 6.23 8.95; H19 8.55 7.39 8.21; H20 7.13 8.59 10.86; H21 8.32 8.87 12.13; H22 7.61 11.29 12.25; H23 6.42 11.01 10.99; H24 6.24 10.21 12.55"}, {"state": "LiF", "formula": "LiF", "bonded_neighbours_Å": {"Li1": "F2 1.57"}, "bader_charges_e": {"Li1": 0.93, "F2": -0.93}}]}, "run_times": ["r²SCAN+rVV10 relaxation in our DFT code, with the learned potential PET-MAD choosing the steps, 11 runs (148 to 172 atoms): 31 to 267 s each on 16 vCPUs (AMD EPYC, Intel Xeon).", "r²SCAN+rVV10 single point in our DFT code, with a search for lower electronic states, 11 runs (148 to 172 atoms): 37 to 113 s each on 16 vCPUs (AMD EPYC, AMD EPYC 9755, Intel Xeon 6975P-C).", "search for low forms with the learned potential PET-MAD and D3(BJ), 5 runs (148 to 172 atoms): 2,216 to 4,570 s each on 16 vCPUs (AMD EPYC).", "search for low forms with the learned potential PET-MAD and D3(BJ) (150 atoms): 2,398 s on 32 vCPUs (AMD EPYC).", "rev-vdW-DF2 single point in our DFT code, with a search for lower electronic states, 4 runs (148 to 172 atoms): 28 to 71 s each on 16 vCPUs (AMD EPYC, Intel Xeon 6975P-C).", "RPBE single point in our DFT code, with a search for lower electronic states, 4 runs (148 to 172 atoms): 17 to 36 s each on 16 vCPUs (AMD EPYC, Intel Xeon 6975P-C).", "HSE06-D3(BJ) single point in our DFT code, with a search for lower electronic states, 3 runs (148 to 150 atoms): 11 to 21 s each on one H200.", "ωB97M-V single point in our DFT code, with a search for lower electronic states, 3 runs (148 to 150 atoms): 18 to 25 s each on one H200.", "HSE06-D3(BJ) single point in our DFT code, with a search for lower electronic states (172 atoms): 14 s on one H100.", "ωB97M-V single point in our DFT code, with a search for lower electronic states (172 atoms): 24 s on one H100.", "search for a molecule's low forms with the learned potential OrbMol-v2, 3 runs (2 to 24 atoms): 13 to 97 s each on 8 vCPUs (AMD EPYC, Intel Xeon).", "r²SCAN+rVV10 relaxation of a molecule in our DFT code, with the learned potential OrbMol-v2 choosing the steps, 5 runs (2 to 24 atoms): 14 to 285 s each on 16 vCPUs (AMD EPYC, Intel Xeon).", "r²SCAN+rVV10 single point of a molecule in our DFT code, with a search for lower electronic states, 3 runs (2 to 22 atoms): 37 to 63 s each on 8 vCPUs (AMD EPYC).", "rev-vdW-DF2 single point of a molecule in our DFT code, with a search for lower electronic states, 2 runs (2 to 22 atoms): 20 to 40 s each on 8 vCPUs (AMD EPYC).", "RPBE single point of a molecule in our DFT code, with a search for lower electronic states, 2 runs (2 to 22 atoms): 9 to 18 s each on 8 vCPUs (AMD EPYC).", "HSE06-D3(BJ) single point of a molecule in our DFT code, with a search for lower electronic states (22 atoms): 15 s on one H200.", "ωB97M-V single point of a molecule in our DFT code, with a search for lower electronic states (22 atoms): 21 s on one H200.", "r²SCAN+rVV10 single point of a molecule in our DFT code, with a search for lower electronic states, 2 runs (24 atoms): 85 to 93 s each on 16 vCPUs (AMD EPYC 9755).", "rev-vdW-DF2 single point of a molecule in our DFT code, with a search for lower electronic states (24 atoms): 59 s on 16 vCPUs (AMD EPYC 9755).", "RPBE single point of a molecule in our DFT code, with a search for lower electronic states (24 atoms): 38 s on 16 vCPUs (Intel Xeon Platinum 8259CL).", "HSE06-D3(BJ) single point of a molecule in our DFT code, with a search for lower electronic states (24 atoms): 11 s on one H100.", "ωB97M-V single point of a molecule in our DFT code, with a search for lower electronic states (24 atoms): 20 s on one H100.", "HSE06-D3(BJ) single point of a molecule in our DFT code, with a search for lower electronic states (2 atoms): 18 s on 8 vCPUs (AMD EPYC).", "ωB97M-V single point of a molecule in our DFT code, with a search for lower electronic states (2 atoms): 49 s on 8 vCPUs (AMD EPYC).", "r²SCAN+rVV10 single point of the bulk crystal in our DFT code, with a search for lower electronic states (2 atoms): 3 s on 16 vCPUs (AMD EPYC).", "rev-vdW-DF2 single point of the bulk crystal in our DFT code, with a search for lower electronic states (2 atoms): 4 s on 16 vCPUs (AMD EPYC).", "RPBE single point of the bulk crystal in our DFT code, with a search for lower electronic states (2 atoms): 3 s on 16 vCPUs (AMD EPYC).", "HSE06-D3(BJ) single point of the bulk crystal in our DFT code, with a search for lower electronic states (2 atoms): 16 s on 16 vCPUs (AMD EPYC).", "ωB97M-V single point of the bulk crystal in our DFT code, with a search for lower electronic states (2 atoms): 17 s on one H200."]}